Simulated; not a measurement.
{"formula": "MnZnGa", "space_group": "Cmcm", "property": "magnetocrystalline anisotropy and orbital moments", "method": {"name": "r²SCAN with spin–orbit coupling, in the projected form, by second variation, summed by tetrahedra", "program": "dft", "known_error": "On 20 ferromagnetic metals in our tests, given their measured structures and orders, it had the measured easy direction for 16 and the anisotropy constant within a factor of two for 10, but another order can reverse its sign. r²SCAN has no unique form for spins that can tilt. On 60 random magnets with small cells, in the DFT code but with smearing, older PAW data and coarser k-meshes, the spin–orbit part in its multicollinear form, which we trust less, differed from the projected form's by a median of 21%, and had the other sign for 6. In the projected form, second variation came within 10% of self-consistent runs for 56 of the 58 of those that had both."}, "notes": ["In the calculated order, spins are opposed in half of the Mn–Mn pairs at 2.76 Å and in all at 3.90 Å. The real crystal's pattern can be another.", "The anisotropy is for 0 K, and includes the dipolar energy. We haven't tested the orbital moments against measurements.", "The remaining notes are on the crystal's structure and ground state.", "A non-collinear magnetic order, of which none was calculated, may be lower.", "r²SCAN can give a metal moments that are too large, or that the real one lacks, and can choose the wrong order.", "r²SCAN's large moments on Mn made several metals' volumes over 5% too large in our tests."], "caution": "The crystal's structure or ground state is in some doubt; see the notes after the results.", "structure": {"cell": {"a": 3.92, "b": 11.363, "c": 3.9}, "sites": [["Mn", "4c", 0, 0.2484, 0.25], ["Zn", "4c", 0, 0.9145, 0.25], ["Ga", "4c", 0, 0.5916, 0.25]], "relaxed_in": "r²SCAN", "starting_structure": "a calculated one from the Alexandria database"}, "values": {"anisotropy_constant_MJ_per_m3": 0.53, "anisotropy_energy_meV_per_magnetic_atom": 0.14, "easy_axis": "[0 1 0.03]", "hard_axis": "[0 0 1]", "direction_is_clear_of_the_k_point_error": true, "orbital_moments_μB": {"spins along [0 1 0.03]": {"Mn": 0.012}, "spins along a": {"Mn": 0.008}}}, "ground_state": {"method": "r²SCAN", "program": "dft", "energy_above_hull_meV_per_atom": 76, "magnetic_order": "antiferromagnetic"}, "notes_on_the_results": {"notes": ["Spin–orbit coupling is added to the collinear state by second variation. In r²SCAN the spin moments within atomic spheres are Mn ±3.47 μB.", "The easiest direction is [0 1 0.03]. Spins along a cost 0.143 meV per magnetic atom more, and along [0 0 1], the hardest, 0.183. The barrier between the first two is K = 0.53 MJ/m³, to within about 0.01 from the k-points and how they are summed. The order has less symmetry than the crystal, and these directions are for one of its domains.", "In meV per magnetic atom, the energy along a less that along [0 1 0.03] is made of +0.151 from spin–orbit coupling in second variation with smearing, +0.002 from removing the smearing and −0.010 from the dipolar fields between the atoms (without a sample's shape). Half the change in each element's spin–orbit energy is Mn +0.133, Zn +0.005, Ga +0.011. That splits what two elements cause together equally between them, and would add up to the first part if second order were exact.", "Orbital moments are means over a site's atoms, projected on orthogonalised (Löwdin) atomic orbitals, in second variation, and positive where parallel to the atom's spin.", "The dipolar part is summed over the spin density of the run without spin–orbit coupling. It leaves out each atom's field on itself, taking an atom to be all the points that lie nearest to it. With touching spheres as the atoms, it would be −0.008 meV per magnetic atom, in place of −0.010.", "In its projected form, r²SCAN sees the spin density only along the direction that is being tested, so a tilt of the spins away from that direction has no exchange field.", "The finest k-mesh has 1,920 points. The directions' energies are summed on it by tetrahedra, which have no smearing but converge more slowly with the k-mesh. The density, the spin and orbital moments and the elements' shares have a Gaussian smearing of 0.1 eV. The PAW data and the cutoff, of 528 eV, are the defaults of the DFT code.", "The remaining notes are on the crystal's structure and ground state.", "In its magnetic order, a distortion strains the crystal by up to 0.4% and shifts atoms by up to 0.04 Å, which is averaged out in the structure that is given."]}, "run_times": {"this_property": ["r²SCAN single point (12 atoms, 240 k-points, spin-polarised): 10 s on 8 vCPUs (Intel Xeon).", "NumPy and SciPy, dipolar sum over the spin density: 2 s on 8 vCPUs (Intel Xeon).", "r²SCAN single point with force-theorem magnetic anisotropy, continued from the converged state (12 atoms, 240 k-points, 1,920-point k-mesh for the non-self-consistent bands, spin-polarised): 2.8 min on 8 vCPUs (Intel Xeon).", "Together these used 24 vCPU-minutes."]}}